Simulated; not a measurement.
{"formula": "CdInVCl6", "space_group": "C2", "property": "relaxed structure and formation energy", "method": {"name": "r²SCAN+U+rVV10 (U = 1 eV on V)", "program": "dft", "known_error": "On oxides and halides with a U in our tests, it missed measured formation enthalpies by 0.03 eV per atom and volumes by 2% on average. Its competing phases and elements may have used any of our builds. Put on one zero, their energies agreed within 0.13 meV per atom in nine of ten, but about one magnetic run in fifty ended in another state."}, "notes": ["A learned potential took the relaxation's first steps, and DFT finished it. No distortion of lower symmetry was looked for, except any that an order of spins or orbitals brings, so the crystal may be unstable against one.", "The hull is built from a list of measured and predicted phases of these elements, in the same method. Most of those were relaxed by a learned potential and then loosely by DFT, which in a few left the potential's cell as it was.", "The energies of the metals with a U, and of O₂, F₂ and Cl₂, each have a shift that is fitted to measured formation enthalpies.", "A label such as Cl1 counts that element's sites, in the structure's order.", "The formation energy is relative to hcp Cd, fcc In, V's fitted energy and Cl₂'s fitted energy.", "Our list of phases has no other structure of this formula, so none was compared.", "In our tests on five chlorides and bromides, the gap in r²SCAN with a U was up to 1.5 eV too narrow.", "r²SCAN+U+rVV10 can choose the wrong magnetic order, or give one to a crystal that really has none.", "With a U, an order of the d orbitals can distort a crystal far more than it really does."], "caution": "Some of these results are doubtful; see the notes after them.", "values": {"formation_energy_eV_per_atom": -1.302, "energy_above_hull_meV_per_atom": 105, "band_gap_eV": 0.58, "gap_is_direct": false, "least_direct_gap_eV": 0.7, "density_g_per_cm3": 3.34, "volume_Å3_per_atom": 27.14, "magnetic_order": "ferromagnetic", "kind_of_order_is_decided_in_this_method": false, "net_moment_μB_per_formula_unit": 2.0, "dimensions_of_bonding": 3, "is_polar": true, "nearest_neighbours_Å": {"V–Cl": 2.38, "Cd–Cl": 2.61, "In–Cl": 3.07}, "neighbours": {"Cd": "6 Cl (4 at 2.61 and 2 at 2.64 Å) [CdCl₆ octahedron, angles 77 to 98°]", "In": "6 Cl (4 at 3.07 and 2 at 3.10 Å) [InCl₆ octahedron, angles 87 to 98°]", "V": "6 Cl (2 at 2.38, 2 at 2.41 and 2 at 2.42 Å) [VCl₆ octahedron, angles 85 to 98°]", "Cl1": "1 V at 2.41 Å, 1 Cd at 2.61 Å (V–Cl–Cd 99°) and 1 In at 3.07 Å", "Cl2": "1 V at 2.38 Å, 1 Cd at 2.64 Å (V–Cl–Cd 98°) and 1 In at 3.10 Å", "Cl3": "1 V at 2.42 Å, 1 Cd at 2.61 Å (V–Cl–Cd 98°) and 1 In at 3.07 Å"}, "shortest_distances_of_other_pairs_Å": {"Cd–V": 3.78}, "lowest_mixture_of_other_formulas": [{"formula": "VCl2", "space_group": "P-3m1", "share_of_atoms": 0.333, "formation_energy_eV_per_atom": -1.623, "structure_is_from": "the Materials Project"}, {"formula": "CdInCl3", "space_group": "Pnma", "share_of_atoms": 0.278, "formation_energy_eV_per_atom": -1.203, "structure_is_by_analogy": true}, {"formula": "InCl3", "space_group": "C2/m", "share_of_atoms": 0.222, "formation_energy_eV_per_atom": -1.377, "structure_is_by_analogy": true}, {"formula": "CdCl2", "space_group": "R-3m", "share_of_atoms": 0.167, "formation_energy_eV_per_atom": -1.354, "structure_is_from": "the Materials Project"}], "energy_above_that_mixture_meV_per_atom": 105}, "structure": {"cell": {"a": 6.575, "b": 11.37, "c": 6.536, "beta": 90.84}, "sites": [["Cd", "2a", 0, 0, 0], ["In", "2b", 0, 0.3318, 0.5], ["V", "2a", 0, 0.6646, 0], ["Cl", "4c", 0.1223, 0.8205, 0.2196], ["Cl", "4c", 0.1687, 0.5273, 0.2183], ["Cl", "4c", 0.2042, 0.1542, 0.2152]], "relaxed_in": "r²SCAN+U+rVV10 (U = 1 eV on V)", "before_relaxation": {"source": "a calculated one from the Alexandria database", "space_group": "P312", "cell": {"a": 6.661, "c": 6.749}, "sites": [["Cd", "1a", 0, 0, 0], ["In", "1d", "1/3", "2/3", 0.5], ["V", "1e", "2/3", "1/3", 0], ["Cl", "6l", 0.3631, 0.054, 0.7914]]}}, "notes_on_the_results": {"notes": ["The lowest orders that were compared lie within 1 meV per magnetic atom of each other, so in this method the crystal would order only below about 10 K, if at all, unless other pairs of spins couple more strongly.", "The crystal's relaxation began in space group P312 with 9 atoms in the primitive cell, and didn't keep that symmetry.", "Through its 6 Cl, Cd shares edges with 3 V, and corners with 6 In. Through its 6 Cl, In shares corners with 6 Cd and 6 V. Through its 6 Cl, V shares edges with 3 Cd, and corners with 6 In.", "The magnetic order is undecided, since the lowest states are too close to rank with confidence.", "The gap depends on the order: in r²SCAN+U+rVV10 and on the same k-points, another state, with opposed spins and no net moment, has a gap that is 0.10 eV wider.", "Occupations of the d shells' natural orbitals, out of 1 for each spin, with U = 1 eV on V: V, majority 0.99 × 2, 0.29, 0.27, 0.18 and minority 0.23, 0.22, 0.09, 0.06 × 2.", "The electrons with a U may settle in several states, and this is the lowest that a search found in this cell. The orbitals with a U have less symmetry than the starting structure, and the atoms were free to follow.", "The band gap is indirect, from the zone-boundary point k = (0, 0, 0.5) to the zone-boundary point k = (0, 1, 0.5). Both edges of the gap belong to the majority spin. The least direct gap within one spin lies at the zone-boundary point k = (0, 0, 0.5). Here k is in the reciprocal axes of the conventional cell."]}, "run_times": {"relaxation_and_ground_state": ["The learned potential PET-OMat, first guess at the structure, which DFT may not use (9 atoms): 11 s on 4 vCPUs (AMD EPYC).", "r²SCAN+U+rVV10 single point (9 atoms, 4×4×4 k-mesh, spin-polarised): 71 s on 4 vCPUs (Intel Xeon).", "r²SCAN+U+rVV10 search for the lowest filling of the orbitals, 3 runs (9 atoms, 12 k-points, spin-polarised, light settings): 33 s to 3.2 min each on 4 vCPUs (Intel Xeon), summing to 6.5 min.", "r²SCAN+U+rVV10 single point, 12 runs (9 atoms): from 16 s (36 k-points, spin-polarised) to 55 s (4×4×4 k-mesh, spin-polarised) on 4 vCPUs (Intel Xeon), summing to 7.2 min.", "r²SCAN+U+rVV10 single point, 6 runs (spin-polarised): from 12 s (18 atoms, 32 k-points, light settings) to 16 s (9 atoms, 192 k-points) on 16 vCPUs, summing to 84 s.", "r²SCAN+U+rVV10 relaxation, 6 runs (spin-polarised): from 25 s (9 atoms, 96 k-points, 2 steps) to 1.7 min (9 atoms, 90 k-points, 9 steps) on 16 vCPUs (Intel Xeon), summing to 5.7 min.", "r²SCAN+U+rVV10 single point with band energies, 3 runs (9 atoms, 192 k-points, spin-polarised): from 30 s (bands at 31 k-points) to 62 s (bands at 17 k-points) on 16 vCPUs (Intel Xeon), summing to 2.4 min.", "Together these used 3.5 vCPU-hours."]}}